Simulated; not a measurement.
{"step": "cyclo[CH2CH2CH2CH2CH]* → cyclo[CH2CH2CH2CHCH]* + H*", "face": "Ir(111)", "about": "Part of a network of reactions for the thermal atomic layer deposition of Ir on itself. The slab was cut from the crystal at rev-vdW-DF2's lattice (a = 3.859 Å), and is 11.1 Å thick, with its lowest 67% of atoms held. In rev-vdW-DF2's tests of this slab with Cl, CO and an adatom, a finer k-mesh than the energies' moved an energy of adsorption by up to 0.02 eV (1.0%), a wider cell (where the site was the same) by 0.05 eV (2.3%), and more held layers by 0.06 eV (2.9%), where the percentages are of those energies' mean size.", "method": "Plane-wave PAW DFT in our DFT code. rev-vdW-DF2 made the structures and vibrations, from starts that learned potentials proposed, and r²SCAN+rVV10, optB88-vdW and RPBE are single points on those structures. optB88-vdW is close kin to rev-vdW-DF2, so their agreement shows little, and RPBE has no dispersion, so it binds large fragments too weakly. A star marks what is adsorbed. Each fragment is alone in its cell on a clean face, where a film that grows is crowded and rough. Energies are electronic, with no zero-point energy unless they say so. The slab is Ir96, with its lowest 64 atoms held, in a cell of 1.03 nm² by 30 Å, with a dipole correction. Its k-mesh is 2×2 shifted for structures and 3×3 shifted for energies, which are extrapolated from a Gaussian smearing of 0.2 eV. Each energy had a search for lower electronic states. rev-vdW-DF2's also tested for a magnet, and the other methods have spin only where it found one. Wavenumbers are with the slab held still, so by the reduced mass the stretch of a bond to one of its atoms is too low, by up to about half where that atom is much the lighter. Reactants and products are each at their lowest found, and apart, from runs that aren't among those timed here. Atoms count as bonded within 1.22 times the sum of their covalent radii plus 0.1 Å, and hollows of different stacking aren't told apart.", "search": "The learned potential PET-MAD began 18 scans and 40 guesses with the bonds half made, and refined the lowest, which it also tried at 24 other places. Another learned potential climbed from 32 copies of the lowest tops. DFT tried 3 of the lowest paths, and a lower one may exist. Moves between sites and conformers are taken to be faster than the step. One calculator jumped between all these structures, which is the likely cause of any warning on its trajectory's energy.", "known_errors": ["Against 15 barriers of small molecules on Ru, Rh, Ir and NiAl, derived from measurements (three are those of functionals that match molecular beams, one of them RPBE), the mean absolute error was 0.41 eV (46% of the mean size) in rev-vdW-DF2, 0.50 (55%) in r²SCAN+rVV10, 0.35 (39%) in optB88-vdW and 0.16 (18%) in RPBE. On average rev-vdW-DF2 put the 7 from the gas 0.56 eV (77%) too low, the 5 splittings on the surface 0.29 eV (31%) too low and the 3 recombinations 0.28 eV (22%) too high. In rev-vdW-DF2, 29 differences between them of over 0.2 eV (0.87 on average) were 58% off, and 86% had the right sign. So rev-vdW-DF2 missed our pass mark (0.2 eV and 25%, with differences under 50% off and 85% right in sign). RPBE met it. Trends between faces are barely tested. No measured case had a halogen, a precursor or a large ligand, or was on Mo or a silicide.", "A random 162 steps were searched again on PET-MAD alone, about three times as hard and from another seed. In rev-vdW-DF2 its top was over 0.1 eV lower (about 14% of a typical barrier) in 24, and that much higher in 11. Only 10 of the lower ones were converged saddles that lead to the products, and those were at most 0.5 eV lower.", "As a test of the program alone, VASP made r²SCAN+rVV10 single points on the same structures for 1099 steps of smaller fragments without spin. Its barriers differed from our DFT code's by a mean 0.004 eV (0.6% of their mean size), and by at most 0.03."], "outcome": "The top is a saddle that was converged on DFT's forces, with a negative curvature along its mode. DFT relaxations from its two sides gave the structures before and after it. Those could stop at 0.05 eV/Å, so either may be a shelf and no true minimum.", "top_above_the_reactants_eV": {"rev-vdW-DF2": 0.32, "r²SCAN+rVV10": 0.27, "optB88-vdW": 0.4, "RPBE": 0.38, "range": "0.13 eV, 38% of their mean size (0.13 eV without RPBE)"}, "reaction_energy_eV": {"rev-vdW-DF2": -0.43, "r²SCAN+rVV10": -0.51, "optB88-vdW": -0.37, "RPBE": -0.3, "range": "0.21 eV, 52% of their mean size (0.14 eV without RPBE)", "signs": "agree"}, "rates": {"about": "By transition-state theory, at kT/h over the highest in free energy of the top and the two sides, with no tunnelling, diffusion or count of equivalent paths. Where two fragments meet, a constant is per site, and is to be multiplied by both coverages. The adsorbate's atoms vibrate harmonically on a rigid slab, with imaginary modes and those under 50 cm⁻¹ raised to that, which understates the entropy of what is loosely bound.", "°C": [200, 300, 400], "forward": {"rev-vdW-DF2_zero_point_change_to_the_top_eV": -0.1, "rev-vdW-DF2_prefactor_over_the_top_at_300_°C_per_s": "5.4e+12", "log10_rate_constant_per_s": {"rev-vdW-DF2": [10.3, 10.8, 11.1], "r²SCAN+rVV10": [10.8, 11.2, 11.5], "optB88-vdW": [9.4, 10.0, 10.5], "RPBE": [9.6, 10.2, 10.7], "range": [1.4, 1.2, 1.0], "range_without_RPBE": [1.4, 1.2, 1.0]}}, "backward": {"rev-vdW-DF2_zero_point_change_to_the_top_eV": 0.0, "rev-vdW-DF2_prefactor_over_the_top_at_300_°C_per_s": "1.1e+13", "log10_rate_constant_per_s": {"rev-vdW-DF2": [5.0, 6.4, 7.4], "r²SCAN+rVV10": [4.6, 6.1, 7.2], "optB88-vdW": [4.7, 6.2, 7.2], "RPBE": [5.7, 7.0, 8.0], "range": [1.1, 0.9, 0.8], "range_without_RPBE": [0.4, 0.3, 0.2]}}}, "in_rev-vdW-DF2": {"apart": {"cyclo[CH2CH2CH2CH2CH]*": "C to 1 Ir", "cyclo[CH2CH2CH2CHCH]*": "C to 1 Ir (×2)", "H*": "H to 1 Ir"}, "along_the_path": {"before": {"eV_against_the_top_on_the_structures_mesh": -0.29, "parting_C12–H14_Å": 1.15, "bonded": "C to 1 Ir"}, "top": {"eV_against_the_top_on_the_structures_mesh": 0.0, "parting_C12–H14_Å": 1.46, "bonded": "C to 1 Ir (×2); H to 1 Ir"}, "after": {"eV_against_the_top_on_the_structures_mesh": -0.58, "parting_C12–H14_Å": 2.44, "bonded": "C to 1 Ir (×2); H to 2 Ir"}}, "at_the_top": {"bonds_to_the_slab_Å": {"C1–Ir(s)": [2.13], "C12–Ir(s)": [2.36], "H14–Ir(s)": [1.63]}, "own_bonds_Å": {"C1–C3": 1.54, "C3–C6": 1.52, "C6–C9": 1.52, "C1–C12": 1.54, "C9–C12": 1.54}, "bader_charge_e": 0.05, "bader_charges_e": {"C1": -0.09, "C3": 0.04, "C6": 0.03, "C9": 0.04, "C12": -0.09}, "work_function_eV": {"clean": 5.75, "with_it": 4.68}, "d_band_centre_of_the_bonded_atoms_when_clean_eV": -2.13, "largest_move_of_a_slab_atom_Å": 0.14, "wavenumbers_cm-1": "636i 78 88 108 164 213 291 386 443 539 569 682 815 824 849 888 903 967 997 1022 1034 1089 1129 1161 1176 1199 1239 1255 1278 1291 1392 1408 1423 2079 2636 2894 2920 2938 2953 2979 2982 2994", "structure_Å": "C1 0.00 0.00 2.19; H2 -0.44 0.96 2.49; C3 -0.52 -1.18 3.03; H4 -0.80 -0.80 4.03; H5 -1.41 -1.67 2.61; C6 0.68 -2.11 3.16; H7 0.59 -2.86 3.96; H8 0.80 -2.70 2.21; C9 1.86 -1.16 3.32; H10 2.84 -1.63 3.11; H11 1.90 -0.79 4.36; C12 1.52 0.03 2.41; H13 1.85 1.01 2.80; H14 2.77 -0.04 1.66; Ir(s) -0.51 -0.07 0.12; Ir(s) 2.19 -0.07 0.14"}}, "run_times": ["a search for a fragment's poses with the learned potential PET-MAD (110 atoms): 742 s on 16 vCPUs (AMD EPYC).", "a search for a step's saddles with the learned potential PET-MAD (110 atoms): 1,260 s on 16 vCPUs (AMD EPYC).", "rev-vdW-DF2 search for a saddle and its ends in our DFT code, with the learned potential PET-MAD choosing the steps (110 atoms): 1,788 s on 16 vCPUs (AMD EPYC).", "rev-vdW-DF2 relaxation of a slab in our DFT code (96 atoms): 58 s on 16 vCPUs (AMD EPYC).", "rev-vdW-DF2 single point on a slab in our DFT code, with a search for lower electronic states, 3 runs (96 to 110 atoms): 37 to 746 s each on 16 vCPUs (AMD EPYC).", "r²SCAN+rVV10 single point on a slab in our DFT code, with a search for lower electronic states, 2 runs (96 to 110 atoms): 276 to 389 s each on 16 vCPUs (AMD EPYC).", "optB88-vdW single point on a slab in our DFT code, with a search for lower electronic states, 2 runs (96 to 110 atoms): 70 to 128 s each on 16 vCPUs (AMD EPYC).", "RPBE single point on a slab in our DFT code, with a search for lower electronic states, 2 runs (96 to 110 atoms): 52 to 79 s each on 16 vCPUs (AMD EPYC).", "searches for saddles and their ends with a learned potential, and not DFT (110 atoms): 19 s on one shared H100.", "rev-vdW-DF2 force constants of an adsorbate by finite differences in our DFT code, 3 runs (110 atoms): 868 to 1,170 s each on 16 vCPUs (AMD EPYC)."]}